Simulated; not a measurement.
{"formula": "BaTiS3", "space_group": "P6_3/mmc", "property": "phonon spectrum", "method": {"name": "harmonic phonons by finite displacements in r²SCAN", "program": "Our DFT code for the forces and phonopy 4.13 for the interpolation, with our own scripts for the force constants and sums", "known_error": "In our tests of r²SCAN, 11 of 136 crystals with a measured structure had an imaginary mode, and in 7 crystals whose lowest mode was at 20i to 73i cm⁻¹, VASP's lay within 9 cm⁻¹ of it."}, "notes": ["The force constants are from frozen waves at 4 distinct wavevectors, on a superlattice that is at least 11 Å across.", "The electrons are smeared by 0.15 eV, which weakens any anomaly that comes from the Fermi surface.", "The zone's boundary is listed only where a wave doubles the cell.", "In a metal an imaginary mode can depend on the functional: in our test on a compound without moments, one of about 70i cm⁻¹ in r²SCAN was a real 75 in PBEsol.", "The k-points can move a metal's low modes far: in our tests a denser mesh raised one by half in one metal, and made a large imaginary one real in another.", "The dispersion's lines are in the reciprocal axes of the conventional cell, and run from Γ up to the wave that doubles the primitive cell. A point with * is interpolated, which is least sure for the lowest branches, and can make a real mode imaginary.", "A negative frequency is an imaginary one.", "The remaining notes are on the crystal's structure and ground state.", "A real form can lie above another if it is made at high pressure or temperature. DFT can also misrank two forms, as r²SCAN puts rutile above anatase, and hcp Co above bcc."], "caution": "Some of these results are doubtful; see the notes after them.", "structure": {"cell": {"a": 6.779, "c": 5.843}, "sites": [["Ba", "2c", "1/3", "2/3", 0.25], ["Ti", "2a", 0, 0, 0], ["S", "6h", 0.8351, 0.6702, 0.25]], "relaxed_in": "r²SCAN", "starting_structure": "a calculated one from the Materials Project"}, "values": {"has_imaginary_modes": true, "most_imaginary_frequency_cm-1": -162, "most_imaginary_at": "Γ", "highest_frequency_cm-1": 424, "optical_frequencies_at_gamma_cm-1": [-162, -124, -124, 45, 47, 48, 65, 65, 65, 80, 80, 174, 174, 200, 200, 204, 204, 230, 230, 281, 281, 298, 305, 305, 308, 370, 423], "frequencies_at_zone_boundary_cm-1": {"M": [-162, -118, -104, -33, 38, 45, 49, 53, 60, 75, 90, 97, 112, 126, 180, 192, 201, 205, 206, 210, 229, 234, 278, 279, 305, 312, 321, 353, 378, 399], "L": [31, 31, 44, 44, 62, 62, 80, 80, 106, 106, 116, 116, 145, 145, 161, 161, 194, 194, 225, 225, 242, 242, 285, 285, 315, 315, 324, 324, 344, 344], "A": [41, 41, 41, 41, 43, 43, 64, 64, 79, 79, 79, 79, 151, 151, 151, 151, 200, 200, 221, 221, 221, 221, 283, 283, 283, 283, 334, 334, 373, 373]}, "dispersion_cm-1": {"(ζ, 0, 0)": {"ζ = 0": [-162, -124, -124, 0, 0, 0, 45, 47, 48, 65, 65, 65, 80, 80, 174, 174, 200, 200, 204, 204, 230, 230, 281, 281, 298, 305, 305, 308, 370, 423], "ζ = 1/4*": [-162, -121, -114, -20, 34, 39, 47, 58, 59, 66, 70, 82, 101, 102, 175, 189, 199, 200, 203, 208, 230, 232, 278, 280, 302, 306, 314, 328, 380, 409], "ζ = 1/2": [-162, -118, -104, -33, 38, 45, 49, 53, 60, 75, 90, 97, 112, 126, 180, 192, 201, 205, 206, 210, 229, 234, 278, 279, 305, 312, 321, 353, 378, 399]}, "(ζ, ζ, 0)": {"ζ = 0": [-162, -124, -124, 0, 0, 0, 45, 47, 48, 65, 65, 65, 80, 80, 174, 174, 200, 200, 204, 204, 230, 230, 281, 281, 298, 305, 305, 308, 370, 423], "ζ = 1/3*": [-162, -109, -109, -36, 41, 41, 51, 63, 63, 88, 102, 102, 104, 128, 186, 186, 203, 203, 210, 210, 232, 232, 277, 286, 286, 305, 350, 371, 371, 385], "ζ = 1/2": [-162, -118, -104, -33, 38, 45, 49, 53, 60, 75, 90, 97, 112, 126, 180, 192, 201, 205, 206, 210, 229, 234, 278, 279, 305, 312, 321, 353, 378, 399]}, "(0, 0, ζ)": {"ζ = 0": [-162, -124, -124, 0, 0, 0, 45, 47, 48, 65, 65, 65, 80, 80, 174, 174, 200, 200, 204, 204, 230, 230, 281, 281, 298, 305, 305, 308, 370, 423], "ζ = 1/4*": [-79, -79, 23, 23, 27, 48, 54, 62, 62, 66, 81, 81, 119, 156, 156, 169, 177, 177, 218, 218, 226, 226, 252, 282, 282, 295, 295, 333, 365, 422], "ζ = 1/2": [41, 41, 41, 41, 43, 43, 64, 64, 79, 79, 79, 79, 151, 151, 151, 151, 200, 200, 221, 221, 221, 221, 283, 283, 283, 283, 334, 334, 373, 373]}}, "density_of_states": {"bin_width_cm-1": 25, "percent_of_modes": [1, 9, 11, 9, 6, 3, 7, 5, 7, 9, 1, 8, 6, 4, 3, 3, 1], "percent_imaginary": 6.6}, "mean_frequency_cm-1": null, "zero_point_energy_meV_per_atom": null, "vibrational_entropy_J_per_K_mol_atoms": null, "isochoric_heat_capacity_J_per_K_mol_atoms": null}, "measured": ["Measured: highest zone-centre phonon 380 cm⁻¹ (Raman at room temperature)."], "ground_state": {"method": "r²SCAN", "program": "our DFT code", "energy_above_hull_meV_per_atom": 13, "magnetic_order": "none"}, "notes_on_the_results": {"notes": ["The imaginary modes weren't calculated again with more k-points, although too few can make one where the bands are steep.", "There are imaginary modes at 2 of the 4 wavevectors that were calculated. The lowest calculated mode is 162i cm⁻¹ at Γ. It has 71% of its kinetic energy on Ti and 29% on S, and moves the atoms mostly along c. Ti moves furthest. So the crystal, as calculated, would distort at 0 K, unless zero-point motion prevents it. Heat can make such a structure stable, which harmonic phonons can't show.", "The sums over the modes don't count as values, since they need every mode to be real. With every imaginary mode, which is 6.6% of all, taken as a real one of the same size, the sums over the zone give a mean frequency of 176 cm⁻¹, a zero-point energy of 32.7 meV per atom, and at 298 K an entropy of 36.0 and a heat capacity of 23.1 J/(K·mol of atoms).", "It's calculated as a metal, without LO–TO splitting, so if the real crystal has a gap, the top of each band of modes may be too low.", "The remaining notes are on the crystal's structure and ground state.", "The crystal lies 13 meV per atom above another structure of this formula, one from Alexandria in space group Cc.", "The ground state's bands, in r²SCAN, touch or overlap only slightly, and that functional can close a real gap."]}, "run_times": {"this_property": ["Our DFT code, r²SCAN single point (10 atoms, 640 k-points): 20 s on 4 vCPUs (AMD EPYC).", "Our DFT code, r²SCAN single point, 19 runs: from 23 s (10 atoms, 640 k-points) to 3.5 min (20 atoms, 320 k-points) on 16 vCPUs, summing to 25 min.", "phonopy, phonon spectrum and thermal properties from given force constants (10 atoms): 2 s on 4 vCPUs (AMD EPYC).", "phonopy, phonon density of states from given force constants (10 atoms): 2 s on 4 vCPUs (AMD EPYC).", "phonopy, phonon dispersion from given force constants (10 atoms): 2 s on 4 vCPUs (AMD EPYC).", "Together these used 6.8 vCPU-hours."]}}